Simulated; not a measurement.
{"formula": "C19H15NO4", "space_group": "P-1", "property": "spin–orbit splittings at the band edges", "method": {"name": "r²SCAN with spin–orbit coupling", "program": "dft", "known_error": "In our tests on 11 semiconductors with no atom heavier than tellurium, r²SCAN's split-off energies were typically 5% under the measured ones (in Carrier and Wei, arXiv:cond-mat/0403409), while its gaps are usually too narrow, and its spin splittings have had only one test against measurement (Sakano et al., arXiv:1205.3005)."}, "notes": ["The bands, and so the gap, were made self-consistent with spin–orbit coupling, with no atom moved.", "The crystal has an inversion, which with time reversal keeps every level twofold, so no band's spins are split.", "Coordinates of k are in the reciprocal axes of the conventional cell.", "The remaining notes are on the crystal's structure and ground state.", "In a crystal of molecules, the gap in r²SCAN+rVV10 was typically 35 to 45% narrower than by G₀W₀ in our tests."], "values": {"r²SCAN_gap_without_the_coupling_eV": 2.88, "r²SCAN_gap_with_the_coupling_eV": 2.88, "valence_top_at": "zone-boundary point k = (0.5, 0, 0)", "conduction_bottom_at": "zone-boundary point k = (0.5, 0, 0)", "valence_spin_splitting_meV": 0, "valence_spin_splitting_coefficient_α_eV_Å": 0, "conduction_spin_splitting_meV": 0, "conduction_spin_splitting_coefficient_α_eV_Å": 0}, "structure": {"cell": {"a": 6.584, "b": 7.966, "c": 13.502, "alpha": 90.63, "beta": 94.99, "gamma": 97.36}, "sites": [["C", "2i", 0.0099, 0.0729, 0.2927], ["C", "2i", 0.0829, 0.0744, 0.7741], ["C", "2i", 0.1263, 0.6111, 0.0946], ["C", "2i", 0.1917, 0.5263, 0.1779], ["C", "2i", 0.2154, 0.1611, 0.2692], ["C", "2i", 0.2444, 0.6725, 0.4847], ["C", "2i", 0.2522, 0.7899, 0.9452], ["C", "2i", 0.2727, 0.6892, 0.0367], ["C", "2i", 0.2969, 0.3146, 0.3369], ["C", "2i", 0.3158, 0.7624, 0.4046], ["C", "2i", 0.3395, 0.1812, 0.5117], ["C", "2i", 0.3533, 0.5614, 0.6572], ["C", "2i", 0.3848, 0.6553, 0.5657], ["C", "2i", 0.4031, 0.2225, 0.0099], ["C", "2i", 0.4017, 0.5146, 0.2041], ["C", "2i", 0.4109, 0.2733, 0.4324], ["C", "2i", 0.451, 0.4059, 0.8548], ["C", "2i", 0.4791, 0.1651, 0.5934], ["C", "2i", 0.4792, 0.6813, 0.0631], ["H", "2i", 0.0351, 0.3806, 0.9243], ["H", "2i", 0.0067, 0.9068, 0.1635], ["H", "2i", 0.0998, 0.1896, 0.7305], ["H", "2i", 0.0769, 0.4722, 0.2252], ["H", "2i", 0.0847, 0.6186, 0.4839], ["H", "2i", 0.1695, 0.3836, 0.3527], ["H", "2i", 0.1716, 0.7167, 0.8812], ["H", "2i", 0.1792, 0.9034, 0.9558], ["H", "2i", 0.1811, 0.1239, 0.511], ["H", "2i", 0.2382, 0.0537, 0.8022], ["H", "2i", 0.1988, 0.1974, 0.191], ["H", "2i", 0.2112, 0.775, 0.3394], ["H", "2i", 0.2897, 0.4106, 0.8351], ["H", "2i", 0.326, 0.0691, 0.2709], ["H", "2i", 0.4255, 0.0936, 0.656], ["O", "2i", 0.0795, 0.8803, 0.639], ["O", "2i", 0.1936, 0.4838, 0.6823], ["O", "2i", 0.2192, 0.1947, 0.0156], ["O", "2i", 0.462, 0.8407, 0.9226], ["N", "2i", 0.4547, 0.4253, 0.2889]], "relaxed_in": "r²SCAN+rVV10", "starting_structure": "a measured one from the Crystallography Open Database"}, "ground_state": {"method": "r²SCAN+rVV10", "program": "dft", "energy_above_hull_meV_per_atom": 194, "magnetic_order": "none"}, "notes_on_the_results": {"notes": ["Without the coupling, neither edge is a threefold level that lies clear of the other bands, so no split-off energy is given.", "The remaining notes are on the crystal's structure and ground state.", "Its volume ends 6% smaller than in the measured structure from which it began. The calculation leaves out thermal and zero-point expansion."]}, "run_times": {"this_property": ["r²SCAN single point, 2 runs (78 atoms): 6 s (18 k-points) and 58 s (60 k-points) on 16 vCPUs.", "r²SCAN single point with band energies, 3 runs (78 atoms, 18 k-points): from 12 s (bands at 15 k-points) to 25 s (bands at 61 k-points) on 16 vCPUs (AMD EPYC), summing to 50 s.", "r²SCAN+SOC single point with band energies (78 atoms, 18 k-points, with a search for the band edges over many further k-points): 26 s on 16 vCPUs (AMD EPYC).", "Together these used 37 vCPU-minutes."]}}